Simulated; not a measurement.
{"formula": "Ba5V3O12F", "space_group": "P6_3/m", "property": "point defect", "of": {"defect": "V vacancy"}, "method": {"name": "r²SCAN supercell at one k-point, searched from several starting structures in PBEsol, corrected for its size, and set against HSE06's band edges", "program": "VASP 6.6.1, with our DFT code for the band edges and the permittivity, and pydefect 0.10.1 for the correction"}, "notes": ["Charges from +3 to −5 were calculated, in a supercell of 84 atoms whose images lie 10.4 Å apart. There, at one mean-value k-point, away from Γ, VASP relaxed 60 defect structures with PBEsol, and then, with r²SCAN, the best at each charge that the defect held. A relaxation stops, often at its first step in the second functional, once it is predicted to gain under 4 meV more in the first or 8 meV in the second, and that gain is counted. One that runs out of steps may have up to 50 meV left. The size correction (after Kumagai and Oba) uses a static permittivity of 10.0 to 10.6 by axis.", "Only the nearest neighbours are listed, so longer bonds may be left out.", "The remaining notes are on the crystal's structure and ground state.", "In our tests on thirteen oxides of pentavalent V, the gap in r²SCAN was from 13% narrower than the measured one to 30% wider, and more often wider."], "caution": "Some of these results are doubtful; see the notes after them.", "values": {"stable_charges": null, "transition_levels": null, "formation_energy_with_fermi_level_at_valence_band_top_eV": null, "formation_energy_with_fermi_level_in_mid_gap_eV": null}, "structure": {"cell": {"a": 10.448, "c": 7.871}, "sites": [["Ba", "4f", "1/3", "2/3", 0.0006], ["Ba", "6h", 0.0151, 0.2552, 0.25], ["V", "6h", 0.4015, 0.3677, 0.25], ["O", "6h", 0.1549, 0.6739, 0.25], ["O", "6h", 0.5339, 0.1249, 0.25], ["O", "12i", 0.0918, 0.3466, 0.5765], ["F", "2a", 0, 0, 0.25]], "relaxed_in": "r²SCAN", "starting_structure": "a calculated one from the Materials Cloud three-dimensional crystals database, as copied in the data set Massive Atomic Diversity"}, "ground_state": {"method": "r²SCAN", "program": "our DFT code", "energy_above_hull_meV_per_atom": 0, "magnetic_order": "none"}, "notes_on_the_results": {"notes": ["The band edges are HSE06's, by our DFT code, 5.7 eV apart. Aligned by the mean electrostatic potential, HSE06's valence-band top lies 0.71 eV below r²SCAN's, and its conduction-band bottom 0.56 eV above r²SCAN's, whose gap is 4.41 eV with the supercell's settings. Unless it is said below, a deep level stays put while those edges move, so its depth changes by that edge's shift.", "The defect's levels aren't settled, since at a charge of +1, −1, −3 and −5 a run didn't finish or didn't settle.", "The study goes on without counting those runs of the defect, so none of the numbers below is settled. That leaves no calculated state at a charge of −5, though one there may be stable. It may lie far lower, so any formation energy below may be far too high, and any charge beyond those that were calculated is a guess. As the Fermi level rises through the gap, the defect's charge goes from +3 to +2, then +1, then 0, then −1, then −3. (+3/+2) lies 0.20 eV above the valence-band top and 5.49 eV below the conduction-band bottom. (+2/+1) lies 1.89 eV above the valence-band top and 3.79 eV below the conduction-band bottom. (+1/0) lies 2.83 eV above the valence-band top and 2.86 eV below the conduction-band bottom. (0/−1) lies 3.60 eV above the valence-band top and 2.08 eV below the conduction-band bottom. (−1/−3) lies 4.47 eV above the valence-band top and 1.22 eV below the conduction-band bottom. It takes more than one electron at once (negative U), and there the charge −2 lies 0.22 eV higher.", "At a charge of −3, its 4 nearest O (at first 1.71 Å away) move by up to 0.5 Å outwards and 0.2 Å inwards, and two O have formed a bond of 1.48 Å. At a charge of −1, one O atom nearby moves 2.9 Å, into the empty site, and then has 1 O at 1.48 Å, while one other O atom moves 2.1 Å, and 4 atoms have between them formed 2 O–O bonds of 1.47 Å. At a charge of 0, with one unpaired electron and 97% of the atoms' spin on four O, one O atom nearby moves 2.6 Å, into the empty site, and then has 1 O at 1.38 Å, while one other O atom moves 2.0 Å, and 4 atoms have between them formed 2 O–O bonds of 1.39 Å. At a charge of +1, one O atom nearby moves 2.3 Å, into the empty site, and then has 1 O at 1.34 Å, while one other O atom moves 1.8 Å, and 4 atoms have between them formed 2 O–O bonds of 1.34 Å. At a charge of +2, with one unpaired electron and 99% of the atoms' spin on four O, one O atom nearby moves 1.8 Å, into the empty site, and then has 1 O at 1.28 Å, while one other O atom moves 1.8 Å, and 4 atoms have between them formed 2 O–O bonds of 1.28 Å.", "Formation energy, not settled: 3.46 eV with the Fermi level in mid-gap (−1.45 eV at the valence-band top and −1.06 eV at the conduction-band bottom), under the conditions of growth that favour the defect most, with a chemical potential, counted from the element at 0 K, of −9.43 eV for V, in equilibrium with O₂ gas at 1000 K and 1 bar, solid BaF₂ from the Materials Project and solid BaO from the Materials Project. Under the conditions that favour it least, it costs 9.43 eV more. Where the energy is below zero, the defect would form until it had moved the Fermi level.", "At a charge of +1 the defect can capture an electron from the conduction-band bottom, which frees 2.86 eV. Its luminescence isn't settled, since its levels aren't, so these numbers are only for information. The atoms then move, by 5.8 amu^½ Å in mass-weighted distance, and give 1.73 eV to phonons, so the emission peaks at 1.13 eV. Of that relaxation, 0.28 eV is the correction for the cell's size, mostly for the ions' polarisation beyond it. The motion and its forces are only those within the cell. By the forces that set off that motion, the phonons' mean energy is 55 meV, and so the Huang–Rhys factor is 31. That makes the band 0.73 eV wide at half its height in the cold, and 0.82 eV at 300 K. The two states' parabolas cross 0.18 eV up, which is the classical barrier to capture without light. Any error in HSE06's gap passes into these energies.", "At a charge of +3, +1, −1, −3 and −5 at least one starting structure didn't settle, or rearranged the whole cell, and is left out. At a charge of −3 or above, the vacancy's holes can bond the anions around it in many ways. So further starting structures brought those anions together, or moved one towards the empty site. The most promising new structures, if any, were also relaxed in r²SCAN, and count where it finds them clearly lower. A still lower one isn't ruled out. That near the valence-band top, and at so high a charge, (+3/+2) may not lie in the gap at all, given the error of the correction for the cell's size."], "on_the_method": {"known_error": "This sort of defect wasn't checked systematically, but donors' levels deeper than 0.1 eV were 0.4 eV from measured ones on average, and anion vacancies' 0.6 eV; formation energies were 0.5 eV off for Schottky and Frenkel pairs, nearly all in halides, and a like calculation of neutral oxygen vacancies was 0.8 eV off."}}, "run_times": {"this_property": ["Our DFT code, r²SCAN single point (42 atoms, 3×3×3 k-mesh): 34 s on 4 vCPUs (Intel Xeon).", "Our DFT code, HSE06 single point with band energies (42 atoms, 12 k-points, bands at 2 k-points): 5.6 min on 16 vCPUs (Intel Xeon).", "Our DFT code, r²SCAN single point with band energies (42 atoms, 36 k-points, bands at 4 k-points): 8 s on 16 vCPUs (AMD EPYC).", "Our DFT code, r²SCAN DFPT Γ-point phonons, permittivity and Born charges with their ground state (42 atoms, 3×3×3 k-mesh, further k-points of its own for the field's response): 3.0 min on 16 vCPUs (AMD EPYC).", "pydefect, finite-size charge corrections, 52 runs: 2 to 4 s each on 4 vCPUs, summing to 2.1 min.", "Its runs, timed or not, include those on the perfect crystal, and any on an element, but not those behind its hull of competing phases."]}}